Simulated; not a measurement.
{"formula": "Sc4HfRh5", "space_group": "P4/mmm", "property": "electric field gradients and quadrupole couplings", "method": {"name": "r²SCAN", "program": "dft", "known_error": "In our tests on 74 crystals, 83 quadrupole couplings of various elements lay typically 10% from the measured ones, and within 25% four times in five, though small ones can be far off."}, "notes": ["The gradients are for atoms at rest. Vzz is the tensor's principal value of largest size. A coupling is the size of eQVzz/h, for the isotope's tabulated quadrupole moment Q (Stone, IAEA, INDC(NDS)-0833, 2021). A site's number counts its element's sites in the structure's order.", "Spin–orbit coupling is left out, which can move the gradients at and beside Hf. In our tests it moved some heavy elements' by next to nothing, and Bi's in Bi₂Se₃ by over half."], "caution": "Some of these results are doubtful; see the notes after them.", "structure": {"cell": {"a": 3.231, "c": 16.049}, "sites": [["Sc", "2g", 0, 0, 0.203], ["Sc", "2g", 0, 0, 0.4008], ["Hf", "1a", 0, 0, 0], ["Rh", "1d", 0.5, 0.5, 0.5], ["Rh", "2h", 0.5, 0.5, 0.0975], ["Rh", "2h", 0.5, 0.5, 0.2998]], "relaxed_in": "r²SCAN", "starting_structure": "a calculated one from the Alexandria database"}, "values": {"sites": {"Sc1": {"Vzz_1e21_V_per_m2": 0.19, "asymmetry": 0.0, "Vzz_axis": "along c", "isotope": "45Sc", "quadrupole_coupling_size_MHz": 1.01, "highest_NQR_line_MHz": 0.217}, "Sc2": {"Vzz_1e21_V_per_m2": 0.02}, "Hf": {"Vzz_1e21_V_per_m2": 3.68, "asymmetry": 0.0, "isotope": "177Hf", "quadrupole_coupling_size_MHz": 300, "highest_NQR_line_MHz": 64.2}, "Rh1": {"Vzz_1e21_V_per_m2": null}, "Rh2": {"Vzz_1e21_V_per_m2": -0.98, "asymmetry": 0.0}, "Rh3": {"Vzz_1e21_V_per_m2": null}}}, "ground_state": {"method": "r²SCAN", "program": "dft", "energy_above_hull_meV_per_atom": 7, "magnetic_order": "none"}, "notes_on_the_results": {"notes": ["In 10²¹ V/m², Vzz comes out as −0.15 (asymmetry 0.00) at Rh1 and −0.07 (asymmetry 0.00) at Rh3. That isn't given as a value, since it changes much with the k-points.", "At Sc1, a coarser mesh of k-points changes the gradient by 6%.", "At Sc2, a coarser mesh of k-points changes the gradient by 101%.", "At Hf and Rh2, a coarser mesh of k-points may change the gradient by up to a quarter, or by 0.04 × 10²¹ V/m² where it is small.", "At Sc2 the asymmetry comes out as 0.00, with Vzz along c, and 45Sc's coupling and highest NQR line as 0.095 and 0.02 MHz. Only Vzz is given as a value, and it shows only that the gradient is near zero, since in a metal so small a one may be mostly the k-mesh's noise."]}, "run_times": {"this_property": ["r²SCAN single point with electric field gradients, 2 runs (10 atoms): 11 s (1,176 k-points) and 18 s (2,352 k-points) on 16 vCPUs (AMD EPYC)."]}}